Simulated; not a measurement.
{"formula": "Sr5P8", "space_group": "C2/m", "property": "point defect", "of": {"defect": "Se on P's site", "site": ["P", "4i", 0.2891, 0, 0.7391]}, "method": {"name": "r²SCAN+rVV10 supercell at one k-point, searched from several starting structures in PBEsol, corrected for its size, and set against HSE06's band edges", "program": "VASP 6.6.1, with our DFT code for the band edges and the permittivity, and pydefect 0.10.1 for the correction"}, "notes": ["Charges from +1 to −1 were calculated, in a supercell of 52 atoms whose images lie 11.4 Å apart. There, at one mean-value k-point, away from Γ, VASP relaxed 13 defect structures with PBEsol, and then, with r²SCAN+rVV10, the best at each charge that the defect held. A relaxation stops, often at its first step in the second functional, once it is predicted to gain under 4 meV more in the first or 8 meV in the second, and that gain is counted. One that runs out of steps may have up to 50 meV left. The size correction (after Kumagai and Oba) uses a static permittivity of 14 to 23 by axis. Of three sites it is on the one that is lowest at a charge of +1, by 0.03 and 2.47 eV in PBEsol. Its other charges were started only there, and on another site its levels may differ.", "Only the nearest neighbours are listed, so longer bonds may be left out.", "The remaining notes are on the crystal's structure and ground state.", "The gap in r²SCAN+rVV10 is typically 20 to 30% too narrow, by our tests."], "caution": "Some of these results are doubtful; see the notes after them.", "values": {"host_band_gap_eV": 1.87, "stable_charges": null, "transition_levels": [{"charges": "+1/0", "above_valence_band_eV": null, "below_conduction_band_eV": null}, {"charges": "0/-1", "above_valence_band_eV": null, "below_conduction_band_eV": null}], "formation_energy_with_fermi_level_at_valence_band_top_eV": {"+1": 0.21, "0": null, "-1": 2.57}, "formation_energy_with_fermi_level_in_mid_gap_eV": null, "growth_for_these_energies": {"favours_the_defect": "most", "chemical_potentials_from_elements_at_0_K_eV": {"Se": -2.46, "P": -0.29}, "in_equilibrium_with": ["solid Sr₃P₄ from the Materials Project", "solid SrP₃ from the Materials Project", "solid SrSe from the Materials Project"]}, "unpaired_electrons": {"+1": 0, "0": 1, "-1": 0}}, "structure": {"cell": {"a": 7.219, "b": 12.406, "c": 7.826, "beta": 108.19}, "sites": [["Sr", "2a", 0, 0, 0], ["Sr", "4g", 0, 0.3234, 0], ["Sr", "4h", 0, 0.1651, 0.5], ["P", "4i", 0.2891, 0, 0.7391], ["P", "4i", 0.4481, 0, 0.3393], ["P", "8j", 0.2245, 0.3527, 0.7352]], "relaxed_in": "r²SCAN+rVV10", "starting_structure": "a calculated one, made by putting other elements into a structure from the Materials Project or the Crystallography Open Database and relaxing it with the learned potential PET-OMat"}, "ground_state": {"method": "r²SCAN+rVV10", "program": "our DFT code", "energy_above_hull_meV_per_atom": 5, "magnetic_order": "none"}, "notes_on_the_results": {"notes": ["Aligned by the mean electrostatic potential, HSE06's valence-band top lies 0.32 eV below r²SCAN+rVV10's, and its conduction-band bottom 0.14 eV above r²SCAN+rVV10's, whose gap is 1.41 eV with the supercell's settings. Unless it is said below, a deep level stays put while those edges move, so its depth changes by that edge's shift.", "At a charge of +1, it has 1 P at 2.37 Å, where P had 1 P at 2.17 Å. At a charge of −1, it has 5 Sr at 3.01 Å, where P had 1 P at 2.17 Å and 4 Sr at 3.06 to 3.10 Å (of which 1 P is now 3.94 Å away), and lies 0.5 Å off the site, and one P atom has moved 1.3 Å away from the defect's site. At a charge of 0 the defect has the localised electron. 31% of its orbital is on one P, with 21% on one Se and 24% in all on three more P nearby. The first P's 3 bonds to P, of 2.14 to 2.37 Å, change by between −0.03 and +0.01 Å, and its bond to Se, of 2.37 Å, lengthens by 0.59 Å.", "These energies put the crystal 5 meV per atom above its competing phases of other formulas, which is within the functional's error, so it is taken as level with them, which narrows the chemical potentials' range or fixes them.", "The following capture's numbers are only for information, and aren't settled, since the energy of one of its two charges isn't. At a charge of 0 the defect can capture a hole from the valence-band top, which frees 1.10 eV. The atoms then move, by 5.1 amu^½ Å in mass-weighted distance, and give 0.57 eV to phonons, so the emission peaks at 0.53 eV. Of that relaxation, 0.09 eV is the correction for the cell's size, mostly for the ions' polarisation beyond it. The motion and its forces are only those within the cell. By the forces that set off that motion, the phonons' mean energy is 22 meV, and so the Huang–Rhys factor is 26. That makes the band 0.26 eV wide at half its height in the cold, and 0.41 eV at 300 K. The two states' parabolas cross 0.12 eV up, which is the classical barrier to capture without light. Any error in HSE06's gap passes into these energies.", "At a charge of 0 the electron is loosely trapped. In our tests such ones came out up to 1.1 eV deeper than in HSE06, so that charge's energy and levels aren't settled. That charge may be the lowest in mid-gap, so the energy there isn't settled.", "These numbers aren't settled, and are only for information. The charges that came out stable are +1, 0 and −1. With the Fermi level at the valence-band top, the formation energy came out at 1.31 eV at a charge of 0. A localised carrier's energy is from an orbital of the distorted cell without it, and moves with its band edge from r²SCAN to HSE06. Counted from the valence-band top, the runs put the level (+1/0) at 1.10 eV and the level (0/−1) at 1.26 eV. In mid-gap the formation energy came out at 1.14 eV."], "on_the_method": {"known_error": "Twenty donors' levels were 0.15 eV from measured ones on average, but the seven deeper than 0.1 eV were 0.4 off and the worst 1.4; formation energies were 0.5 eV off for Schottky and Frenkel pairs, nearly all in halides, and a like calculation of neutral oxygen vacancies was 0.8 eV off."}}, "run_times": {"this_property": ["Our DFT code, r²SCAN single point, 2 runs (13 atoms): 5 s (30 k-points) and 23 s (120 k-points) on 4 vCPUs (AMD EPYC).", "Our DFT code, r²SCAN single point with band energies, 2 runs (13 atoms, 30 k-points): 6 s (bands at 46 k-points) and 10 s (bands at 78 k-points) on 16 vCPUs (AMD EPYC).", "Our DFT code, r²SCAN single point with band energies, 2 runs (13 atoms, 30 k-points): 13 s (bands at 10 k-points) and 14 s (bands at 30 k-points) on 4 vCPUs (AMD EPYC).", "Our DFT code, HSE06 single point with band energies (13 atoms, 48 k-points, bands at 6 k-points): 2.8 min on 16 vCPUs (AMD EPYC).", "Our DFT code, r²SCAN single point with band energies (13 atoms, 63 k-points, bands at 4 k-points): 12 s on 4 vCPUs (Intel Xeon).", "Our DFT code, r²SCAN DFPT Γ-point phonons, permittivity and Born charges with their ground state (13 atoms, 84 k-points, further k-points of its own for the field's response): 74 s on 16 vCPUs (AMD EPYC).", "pydefect, finite-size charge corrections, 23 runs: 2 to 4 s each on 4 vCPUs (Intel Xeon), summing to 57 s.", "Its runs, timed or not, include those on the perfect crystal, and any on an element, but not those behind its hull of competing phases."]}}